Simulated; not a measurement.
{"formula": "Ti2FeNiSb2", "space_group": "I-42d", "property": "band gap under pressure", "method": {"name": "r²SCAN, from cells of slightly less and more volume with the shape and atoms relaxed, at 0 K", "program": "dft", "known_error": "In our tests of r²SCAN on nine mostly stiff crystals without moments, the gap's dE/d ln V was on average 1.0 eV from the measured one and its dE/dP 7 meV per GPa, though a soft crystal's error per GPa can be many times that."}, "notes": ["The slopes leave out spin–orbit coupling, which can change them."], "caution": "Some of these results are doubtful; see the notes after them.", "structure": {"cell": {"a": 5.883, "c": 11.745}, "sites": [["Ti", "8d", 0.2393, 0.25, 0.125], ["Fe", "4a", 0, 0, 0], ["Ni", "4b", 0, 0, 0.5], ["Sb", "8d", 0.7497, 0.25, 0.125]], "relaxed_in": "r²SCAN", "starting_structure": "a calculated one from the Open Quantum Materials Database"}, "values": {"gap_slope_with_pressure_meV_per_GPa": 3.9, "gap_slope_with_log_volume_eV": -0.58, "least_direct_gap_slope_with_log_volume_eV": -1.17, "hydrostatic_bulk_modulus_GPa": 148}, "ground_state": {"method": "r²SCAN", "program": "dft", "energy_above_hull_meV_per_atom": 0, "band_gap_eV": 0.76, "band_gap_with_spin_orbit_eV": 0.75, "magnetic_order": "none"}, "notes_on_the_results": {"notes": ["With 2% less and more volume (steps of 0.02 in ln V), and the shape and atoms relaxed, the pressure changes by +3.10 and −2.84 GPa, which is a bulk modulus of 148 GPa. Each 1% of volume changes a by 0.34% and c by 0.33%.", "The r²SCAN gap changes by +11 meV when squeezed and by −12 meV when stretched, so dE/d ln V is −0.58 eV and dE/dP is 3.9 meV per GPa.", "The least direct gap changes by +23 meV when squeezed and by −24 meV when stretched, so its dE/d ln V is −1.17 eV and its dE/dP is 7.9 meV per GPa.", "A slope of under 1 eV in the volume is within the method's error, so even its sign is unsure.", "The remaining notes are on the crystal's structure and ground state.", "Without spin–orbit coupling, a narrow gap in r²SCAN of a compound of Sb, Te, Hg or Tl can be too wide as well as too narrow."]}, "run_times": {"this_property": ["r²SCAN relaxation in a fixed cell, 5 runs (12 atoms, 200 k-points): from 9 s (1 step) to 16 s (3 steps) on 16 vCPUs, summing to 63 s.", "r²SCAN single point with band energies, 3 runs (12 atoms, 147 k-points): from 22 s (bands at 40 k-points) to 24 s (bands at 41 k-points) on 4 vCPUs (AMD EPYC), summing to 70 s.", "Together these used 21 vCPU-minutes."]}}